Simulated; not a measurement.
{"formula": "La4Ag2O", "space_group": "I4/mmm", "property": "relaxed structure and formation energy", "method": {"name": "r²SCAN", "program": "dft", "known_error": "On alloys and other crystals with few anions or none in our tests, it missed measured formation enthalpies by 0.05 eV per atom and volumes by 1.5% on average. Its competing phases and elements may have used any of our builds. Put on one zero, their energies agreed within 0.13 meV per atom in nine of ten, but about one magnetic run in fifty ended in another state."}, "notes": ["A learned potential took the relaxation's first steps, and DFT finished it. No distortion of lower symmetry was looked for, except any that an order of spins or orbitals brings, so the crystal may be unstable against one.", "The hull is built from a list of measured and predicted phases of these elements, in the same method. Most of those were relaxed by a learned potential and then loosely by DFT, which in a few left the potential's cell as it was.", "In our tests the cohesive energies of 22 transition metals missed by 0.4 eV per atom on average, and a compound carries its elements' errors in proportion.", "The states at the Fermi level are averaged over about 0.1 eV.", "A label such as La1 counts that element's sites, in the structure's order.", "The formation energy is relative to double hcp La, fcc Ag and O₂ molecules.", "Our list of phases has no other structure of this formula, so none was compared."], "values": {"formation_energy_eV_per_atom": -0.982, "energy_above_hull_meV_per_atom": 49, "cohesive_energy_eV_per_atom": 4.45, "band_gap_eV": 0.0, "states_at_fermi_level_per_eV_per_atom": 0.81, "unenhanced_sommerfeld_coefficient_mJ_per_K2_per_mol_of_atoms": 1.91, "density_g_per_cm3": 6.78, "volume_Å3_per_atom": 27.57, "magnetic_order": "none", "dimensions_of_bonding": 3, "is_polar": false, "nearest_neighbours_Å": {"La–O": 2.51, "La–Ag": 2.91}, "neighbours": {"La1": "2 O at 2.51 Å (180° apart), 4 Ag at 3.19 Å and 8 La (4 at 3.55 and 4 at 3.74 Å)", "La2": "1 O at 2.77 Å, 5 Ag (1 at 2.91 and 4 at 3.64 Å) and 4 La at 3.74 Å", "Ag": "9 La (1 at 2.91, 4 at 3.19 and 4 at 3.64 Å)", "O": "6 La (4 at 2.51 and 2 at 2.77 Å) [OLa₆ octahedron, uneven bonds]"}, "shortest_distances_of_other_pairs_Å": {"Ag–Ag": 3.92}, "lowest_mixture_of_other_formulas": [{"formula": "La2Ag", "space_group": "Pnma", "share_of_atoms": 0.571, "formation_energy_eV_per_atom": -0.181, "structure_is_by_analogy": true}, {"formula": "La2O3", "space_group": "P-3m1", "share_of_atoms": 0.238, "formation_energy_eV_per_atom": -3.683, "structure_is_from": "the Materials Project"}, {"formula": "LaAg", "space_group": "Pnma", "share_of_atoms": 0.191, "formation_energy_eV_per_atom": -0.268, "structure_is_by_analogy": true}], "energy_above_that_mixture_meV_per_atom": 49}, "structure": {"cell": {"a": 5.024, "c": 15.288}, "sites": [["La", "4c", 0, 0.5, 0], ["La", "4e", 0, 0, 0.181], ["Ag", "4e", 0, 0, 0.3717], ["O", "2a", 0, 0, 0]], "relaxed_in": "r²SCAN", "before_relaxation": {"source": "a calculated one from the Alexandria database", "space_group": "I4/mmm", "cell": {"a": 5.016, "c": 15.489}, "sites": [["La", "4c", 0, 0.5, 0], ["La", "4e", 0, 0, 0.1792], ["Ag", "4e", 0, 0, 0.3704], ["O", "2a", 0, 0, 0]]}}, "notes_on_the_results": {"notes": ["Weak moments appear on a coarse mesh of k-points, but not on the finest."]}, "run_times": {"relaxation_and_ground_state": ["The learned potential PET-MAD, first guess at the structure, which DFT may not use (7 atoms): 12 s on 4 vCPUs (Intel Xeon).", "r²SCAN single point, 9 runs: from 10 s (7 atoms, 200 k-points, light settings) to 2.2 min (7 atoms, 512 k-points, spin-polarised) on 4 vCPUs (Intel Xeon), summing to 6.2 min.", "r²SCAN single point, 2 runs (14 atoms, 128 k-points, spin-polarised, light settings): 34 s to 1.8 min each on 16 vCPUs (Intel Xeon).", "r²SCAN relaxation, 2 runs (7 atoms, 243 k-points, spin-polarised, 5 steps): 22 to 23 s each on 16 vCPUs (Intel Xeon).", "r²SCAN single point with band energies (7 atoms, 243 k-points, bands at 127 k-points): 24 s on 4 vCPUs (Intel Xeon).", "Together these used 78 vCPU-minutes."]}}